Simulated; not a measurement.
{"series": "Sb on Ga's site in GaAs, at each charge, as a scatterer of heat", "what_changes": "the charge", "about": "These values are gathered from the members' own records, and the series may have further members that aren't given here. A pair of members is compared in the methods that have both. The methods disagree on it if two put it in opposite orders, each by more than any stated margin, and it's otherwise too close to tell if one is within that margin. Signs are counted likewise. A percentage is null where the mean size is within the margin. Agreement between methods doesn't show that they're right.", "quantities": [{"quantity": "the thermal resistivity that 1e20 defects per cm³ add at 300 K, in m K/kW", "methods_and_checks": ["Each value is from VASP's force constants in that method, our T-matrix for one defect, and phono3py's Boltzmann equation, with our own sum over the three lowest branches. HSE06 and PBEsol take part of their force constants from r²SCAN, so the three aren't independent. Scattering by free carriers is left out, and for dopants that give them the measured added resistivity is typically four times r²SCAN's. For other impurities r²SCAN's is typically off by a factor of 1.6, either way. Both missed our pass mark of 1.5. Defects nearly always lower the conductivity, so the tally of signs says little here."], "members": [{"member": "a charge of +2", "r²SCAN": 6.7, "HSE06": 6.14, "PBEsol": 7.09}, {"member": "a charge of +1", "note": "It's rough in HSE06, for a reason that its own record gives.", "r²SCAN": 25.8, "HSE06": 24.8, "PBEsol": 23.8}, {"member": "a charge of 0", "note": "It's rough in every method, for a reason that its own record gives.", "r²SCAN": 33.5, "HSE06": 33.3, "PBEsol": 33.4}], "agreement": {"all methods": {"on_each_member's_sign": {"agree": 3, "disagree": 0}, "on_each_pair's_order": {"agree": 3, "disagree": 0}}, "HSE06 against r²SCAN": {"on_each_member's_sign": {"agree": 3, "disagree": 0}, "on_each_pair's_order": {"agree": 3, "disagree": 0}, "mean_difference": -0.587, "mean_absolute_difference_as_percent_of_the_mean_size": 2.7, "mean_absolute_difference_in_changes_between_members_as_percent_of_their_mean_size": 3.0}, "PBEsol against r²SCAN": {"on_each_member's_sign": {"agree": 3, "disagree": 0}, "on_each_pair's_order": {"agree": 3, "disagree": 0}, "mean_difference": -0.57, "mean_absolute_difference_as_percent_of_the_mean_size": 3.8, "mean_absolute_difference_in_changes_between_members_as_percent_of_their_mean_size": 8.9}}}, {"quantity": "the fall in the conductivity, as a mean over directions, at 300 K with 1e20 defects per cm³, in per cent", "methods_and_checks": ["Each value is from VASP's force constants in that method, our T-matrix for one defect, and phono3py's Boltzmann equation, with our own sum over the three lowest branches. HSE06 and PBEsol take part of their force constants from r²SCAN, so the three aren't independent. Scattering by free carriers is left out, and for dopants that give them the measured added resistivity is typically four times r²SCAN's. For other impurities r²SCAN's is typically off by a factor of 1.6, either way. Both missed our pass mark of 1.5. Defects nearly always lower the conductivity, so the tally of signs says little here."], "members": [{"member": "a charge of +2", "r²SCAN": 22.4, "HSE06": 22.4, "PBEsol": 20.8}, {"member": "a charge of +1", "note": "It's rough in HSE06, for a reason that its own record gives.", "r²SCAN": 52.7, "HSE06": 53.8, "PBEsol": 46.8}, {"member": "a charge of 0", "note": "It's rough in every method, for a reason that its own record gives.", "r²SCAN": 59.1, "HSE06": 61.0, "PBEsol": 55.2}], "agreement": {"margin": 1.0, "all methods": {"on_each_member's_sign": {"agree": 3, "disagree": 0}, "on_each_pair's_order": {"agree": 3, "disagree": 0}}, "HSE06 against r²SCAN": {"on_each_member's_sign": {"agree": 3, "disagree": 0}, "on_each_pair's_order": {"agree": 3, "disagree": 0}, "mean_difference": 1.0, "mean_absolute_difference_as_percent_of_the_mean_size": 2.2, "mean_absolute_difference_in_changes_between_members_as_percent_of_their_mean_size": 5.2}, "PBEsol against r²SCAN": {"on_each_member's_sign": {"agree": 3, "disagree": 0}, "on_each_pair's_order": {"agree": 3, "disagree": 0}, "mean_difference": -3.8, "mean_absolute_difference_as_percent_of_the_mean_size": 8.5, "mean_absolute_difference_in_changes_between_members_as_percent_of_their_mean_size": 11.7}}}, {"quantity": "the guest's mean stiffness against being moved alone, as a change in per cent from that of the atom that it replaces", "methods_and_checks": ["Each value is from VASP's force constants in that method, our T-matrix for one defect, and phono3py's Boltzmann equation, with our own sum over the three lowest branches. HSE06 and PBEsol take part of their force constants from r²SCAN, so the three aren't independent. Scattering by free carriers is left out, and for dopants that give them the measured added resistivity is typically four times r²SCAN's. For other impurities r²SCAN's is typically off by a factor of 1.6, either way. Both missed our pass mark of 1.5."], "members": [{"member": "a charge of +2", "r²SCAN": 19.0, "HSE06": 23.0, "PBEsol": 15.0}, {"member": "a charge of +1", "note": "It's rough in HSE06, for a reason that its own record gives.", "r²SCAN": -2.0, "HSE06": 0.0, "PBEsol": -1.0}, {"member": "a charge of 0", "note": "It's rough in every method, for a reason that its own record gives.", "r²SCAN": -12.0, "HSE06": -12.0, "PBEsol": -10.0}], "agreement": {"margin": 2.0, "all methods": {"on_each_member's_sign": {"agree": 2, "disagree": 0, "too_close_to_tell": 1}, "on_each_pair's_order": {"agree": 3, "disagree": 0}}, "HSE06 against r²SCAN": {"on_each_member's_sign": {"agree": 2, "disagree": 0, "too_close_to_tell": 1}, "on_each_pair's_order": {"agree": 3, "disagree": 0}, "mean_difference": 2.0, "mean_absolute_difference_as_percent_of_the_mean_size": 18.2, "mean_absolute_difference_in_changes_between_members_as_percent_of_their_mean_size": 12.9}, "PBEsol against r²SCAN": {"on_each_member's_sign": {"agree": 2, "disagree": 0, "too_close_to_tell": 1}, "on_each_pair's_order": {"agree": 3, "disagree": 0}, "mean_difference": -0.333, "mean_absolute_difference_as_percent_of_the_mean_size": 21.2, "mean_absolute_difference_in_changes_between_members_as_percent_of_their_mean_size": 19.4}}}]}